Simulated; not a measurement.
{"formula": "SrPd2SiAs", "space_group": "I4mm", "property": "plasma frequency and Fermi velocity", "method": {"name": "r²SCAN", "program": "The DFT code and BoltzTraP2 26.3.1", "known_error": "In our tests on 28 metals, its plasma frequencies missed the measured ones by 13% in the median and were mostly too high, most of all in the magnets Fe and FeSn, at 1.7 and 2.6 times the measured."}, "notes": ["BoltzTraP2 interpolated the bands from 180 irreducible k-points. The sums over the Fermi surface are at 300 K, without spin–orbit coupling. The plasma frequency is Drude's, unscreened. All electrons are taken to have one mean free path λ, which isn't calculated. Correlations that make electrons heavier are left out."], "structure": {"cell": {"a": 4.317, "c": 10.198}, "sites": [["Sr", "2a", 0, 0, 0], ["Pd", "4b", 0, 0.5, 0.2457], ["Si", "2a", 0, 0, 0.6326], ["As", "2a", 0, 0, 0.3912]], "relaxed_in": "r²SCAN", "starting_structure": "a calculated one from the Open Quantum Materials Database"}, "values": {"plasma_frequency_eV": 4.59, "rms_fermi_velocity_1e5_m_per_s": 6.11, "resistivity_times_mean_free_path_1e-16_ohm_m2": 14.5, "lowest_plasma_frequency_eV": 3.98, "highest_plasma_frequency_eV": 5.6, "resistivity_times_mean_free_path_along_best_axis_1e-16_ohm_m2": 10.4, "resistivity_times_mean_free_path_along_worst_axis_1e-16_ohm_m2": 18.0}, "ground_state": {"method": "r²SCAN", "program": "dft", "energy_above_hull_meV_per_atom": 87, "magnetic_order": "none"}, "notes_on_the_results": {"notes": ["The plasma frequency is 3.98 eV in the ab plane and 5.60 along c, with a root mean square of 4.59. On their own k-mesh, these sums have 0.41 states per eV and atom at the Fermi level.", "The resistivity times λ is 18.0 × 10⁻¹⁶ Ω m² in the ab plane and 10.4 along c, with a harmonic mean of 14.5."]}, "run_times": {"this_property": ["r²SCAN single point with band energies, 3 runs (5 atoms, 512 k-points): from 26 s (bands at 89 k-points) to 48 s (bands at 320 k-points) on 4 vCPUs (Intel Xeon), summing to 1.8 min.", "BoltzTraP2, band interpolation and Boltzmann transport, 2 runs (5 atoms, 3 bands): 10 s (89 irreducible k-points) and 11 s (180 irreducible k-points) on 4 vCPUs (AMD EPYC).", "Together these used 8.7 vCPU-minutes."]}}